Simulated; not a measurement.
{"formula": "Ba6RhAu", "space_group": "P-31c", "property": "orbital make-up of the electronic states", "method": {"name": "r²SCAN, with Löwdin's projections of the states", "program": "our DFT code", "known_error": "In our tests on 61 crystals, our DFT code and VASP agreed within 0.05 eV on a centre and 1 point on a share nine times in ten, but another choice of orbitals often changes a share by 10 to 60% of itself, and typically moves a centre by 0.1 eV, or by 0.3 for an early metal's d and 0.7 for a metal's p."}, "notes": ["Our DFT code projects the states on free atoms' orbitals, made orthogonal by Löwdin's method, and our own script averages over energy, so counts and shares are approximate.", "The values leave out spin–orbit coupling."], "caution": "Some of these results are doubtful; see the notes after them.", "values": {"filled_shells": null, "shares_at_the_fermi_level_percent": null}, "structure": {"cell": {"a": 7.863, "c": 15.119}, "sites": [["Ba", "12i", 0.0046, 0.32, 0.1195], ["Rh", "2b", 0, 0, 0], ["Au", "2c", "1/3", "2/3", 0.25]], "relaxed_in": "r²SCAN", "starting_structure": "a calculated one from the Alexandria database"}, "ground_state": {"method": "r²SCAN", "program": "our DFT code", "energy_above_hull_meV_per_atom": 8, "magnetic_order": "ferromagnetic", "kind_of_order_is_decided_in_this_method": false}, "notes_on_the_results": {"notes": ["A run for this analysis departs from the ground state's: a moment differs by 0.55 μB. So one of the two isn't converged, or they are in different states. For that reason its figures, which follow, don't count as the crystal's values. Filled states per atom, of the shells that this analysis covers, with their centre, and in brackets their mean energies around the 10% and the 90% mark: Ba 5p, 6.0 electrons at −14.38 eV (−14.57 to −14.23); Rh 4d, 9.1 electrons at −1.85 eV (−1.99 to −1.67); Au 5d, 9.9 electrons at −4.69 eV (−4.72 to −4.67). Energies are from the Fermi level, and states are counted down to −12 eV, or −17 for Ba 5p. A shell may have gaps between its marks, and a little weight in a distant band can pull either one far out.", "A run for this analysis departs from the ground state's: a moment differs by 0.55 μB. So one of the two isn't converged, or they are in different states. For that reason its figures, which follow, don't count as the crystal's values. States at the Fermi level, per eV and per atom of each element: Ba 5d 0.728, Rh 4d 0.112 and Au 5d 0.021. So the states there are 73% Ba 5d, 2% Rh 4d and 25% in other orbitals. The d shell of Ba is wide enough to take in part of its neighbours' states, so its share can be too high. All the states, of both spins, per eV and atom: 0.749 at the Fermi level. Below it they average 0.963 over 0.3 eV and 0.666 over 1.5 eV, and above it 0.785 and 1.456. Within 1.5 eV of the Fermi level, and averaged over about 0.1 eV, that density is highest (2.41) at +1.00 eV. Unaveraged, it is under 0.002, as in a gap or a very light band, from about −1.56 to −1.31 eV.", "The remaining notes are on the crystal's structure and ground state.", "The crystal lies 8 meV per atom above another structure of this formula, one from OQMD in space group C2/m.", "The magnetic order is undecided, since a rougher run with opposed spins, which are slight within the atomic spheres, ended near or below parallel spins and wasn't followed up. DFT often gives a metal weak moments that the real one lacks, so this one's may not be real."]}, "run_times": {"this_property": ["Our DFT code, r²SCAN single point with density of states, 8 runs (16 atoms, 500-point k-mesh for the density of states, spin-polarised): from 3.0 min (75 k-points) to 7.5 min (256 k-points) on 16 vCPUs (AMD EPYC), summing to 40 min.", "Of these, the runs added for the analysis of the shells (methods run: r²SCAN) used 4.9 vCPU-hours.", "Of these, the runs added for the analysis of the Fermi level (methods run: r²SCAN) used 5.7 vCPU-hours.", "A calculation may also rest on runs that weren't added for it."]}}